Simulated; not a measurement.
{"formula": "Ag2PbGeF8", "space_group": "P2/m", "property": "spin–orbit splittings at the band edges", "method": {"name": "r²SCAN with spin–orbit coupling", "program": "dft", "known_error": "In our tests on 11 semiconductors with no atom heavier than tellurium, r²SCAN's split-off energies were typically 5% under the measured ones (in Carrier and Wei, arXiv:cond-mat/0403409), while its gaps are usually too narrow, and its spin splittings have had only one test against measurement (Sakano et al., arXiv:1205.3005)."}, "notes": ["The bands, and so the gap, were made self-consistent with spin–orbit coupling, with no atom moved.", "The crystal has an inversion, which with time reversal keeps every level twofold, so no band's spins are split.", "Coordinates of k are in the reciprocal axes of the conventional cell.", "The remaining notes are on the crystal's structure and ground state.", "r²SCAN puts Cu's and Ag's filled d levels too high, so such a compound's gap is typically 1 to 2 eV too narrow, and can close.", "With spin–orbit coupling a gap in r²SCAN is usually too narrow, so it needn't be nearer the real one than the gap without."], "values": {"r²SCAN_gap_without_the_coupling_eV": 2.38, "r²SCAN_gap_with_the_coupling_eV": 2.14, "valence_top_at": "Γ", "conduction_bottom_at": "zone-boundary point k = (0, 0, 0.5)", "valence_spin_splitting_meV": 0, "valence_spin_splitting_coefficient_α_eV_Å": 0, "conduction_spin_splitting_meV": 0, "conduction_spin_splitting_coefficient_α_eV_Å": 0}, "structure": {"cell": {"a": 4.388, "b": 7.346, "c": 5.525, "beta": 98.11}, "sites": [["Ag", "2i", 0, 0.2559, 0], ["Pb", "1g", 0.5, 0, 0.5], ["Ge", "1h", 0.5, 0.5, 0.5], ["F", "2m", -0.0193, 0, 0.2557], ["F", "2n", 0.1425, 0.5, 0.2999], ["F", "4o", 0.3795, 0.3185, 0.6897]], "relaxed_in": "r²SCAN", "starting_structure": "a calculated one from the Alexandria database"}, "ground_state": {"method": "r²SCAN", "program": "dft", "energy_above_hull_meV_per_atom": 51, "magnetic_order": "none"}, "notes_on_the_results": {"notes": ["Without the coupling, neither edge is a threefold level that lies clear of the other bands, so no split-off energy is given."]}, "run_times": {"this_property": ["r²SCAN+SOC single point with band energies (12 atoms, 48 k-points, with a search for the band edges over many further k-points): 7 s on 16 vCPUs (AMD EPYC)."]}}